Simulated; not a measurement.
{"material": "amorphous In₃₉Ga₃₂Sn₂₉ oxide", "family": "amorphous oxide semiconductors", "design": {"base": "In", "second": "Sn", "second_percent": 29, "third": "Ga", "third_percent": 32, "fourth": null, "fourth_percent": 0}, "nominal_atomic_percent": {"Ga": 12.1, "In": 14.74, "O": 62.19, "Sn": 10.96}, "method": "The learned potential PET-MAD-S 1.6 cooled 6 melts of about 100 atoms (starting temperature 3500 to 4200 K) at 76 to 92 K/ps, with its pressure corrected to DFT's, to 45% of their starting temperature, and then to 300 K in a few ps. r²SCAN+rVV10 then relaxed each glass's atoms and volume at 0 K. Springs kept the hot anions from pairing. So fast a quench leaves more disorder than a real glass has, and the composition may really crystallise or unmix. VASP then calculated the cells in r²SCAN+rVV10 at one k-point, without spin. A cell counts as relaxed if no force is over 0.15 eV/Å. A learned potential proposes how the ions follow a strain or a field, and directions in which it slides are pinned. That can leave one cell's modulus a fifth too high. The moduli are Voigt's averages, an upper bound. Neighbours are counted within 1.32 times the cation's usual distance to its three nearest anions, and their means are over the cations. The mean bond length averages each kind of bond's median. The formation energy is from the elements' crystals and molecules, whose runs had their own cutoff and k-meshes, with no correction. The electrons' responses are plain r²SCAN's. ε∞ is from our DFT code, by perturbation theory on a 3×3×3 mesh, with the cells as VASP had relaxed them. The ions' part of κ is VASP's, with Born charges from a finite field at one k-point. The spectrum is VASP's, of independent electrons on a 3×3×3 mesh, with the empty bands raised by HSE06's shift. Tauc's line is fitted where α is 30,000 to 200,000 per cm, and no gap is given where it ends well below the cells' lowest transitions. The index is at 633 nm, from our DFT code's ε∞, with that spectrum's dispersion.", "check_against_measurements": {"summary": "Against measurements on dense films and bulk glasses of oxides and oxynitrides, this method's mean error, and its root-mean-square error in a change, were: density 1% low and 5% (45 cases); Young's modulus 18% low and 21% (29 cases); index 1% high and 3% (34 cases); dielectric constant κ 3% low and 37% (76 cases); Tauc gap 13% low and 23% (31 cases, and 1 with no value). Over amorphous materials of all sorts, they were 1% high and 2% for 50 bond lengths, and 1% high and 13% for 53 coordination numbers. No formation energy or thermal conductivity was compared. Those cases had ε∞ from VASP's finite field at one k-point, so the index and κ with our DFT code's ε∞ haven't been compared with measurements.", "properties": {"density": {"bar": "met", "least_change_taken_as_resolved": "12%"}, "Young's modulus": {"bar": "missed, with an error in a change of 21% (23% among films), against a bar of 11% and 64% for predicting no change", "least_change_taken_as_resolved": "26%"}, "refractive index": {"bar": "missed, with an error in a change of 4.1% among films, against a bar of 3.5% and 19% for predicting no change", "least_change_taken_as_resolved": "7%"}, "dielectric constant κ": {"bar": "missed, with an error in a change of 37% (45% among films), against a bar of 15% and 90% for predicting no change", "least_change_taken_as_resolved": "57%"}, "mean bond length": {"bar": "missed, with an error in a change of 2.7% among films, against a bar of 2% and 22% for predicting no change", "least_change_taken_as_resolved": "4%"}, "mean coordination number": {"bar": "missed, with an error in a change of 13% (15% among films), against a bar of 10% and 69% for predicting no change", "least_change_taken_as_resolved": "17%"}}}, "density_g_per_cm3": {"mean": 6.432, "standard_error": 0.04, "cells": 6}, "youngs_modulus_gpa": {"mean": 123.859, "standard_error": 4.006, "cells": 6}, "refractive_index": {"mean": 2.106, "standard_error": 0.007, "cells": 4}, "static_dielectric_constant": {"mean": 15.581, "standard_error": 0.253, "cells": 4}, "mean_coordination": {"mean": 5.522, "standard_error": 0.026, "cells": 6}, "mean_bond_length_angstrom": {"mean": 2.065, "standard_error": 0.001, "cells": 6}, "formation_energy_ev_per_atom": {"mean": -1.847, "standard_error": 0.007, "cells": 6}, "reuss_lower_bound_on_youngs_modulus_gpa": 114.237, "neighbours": {"Ga": {"O": {"number": 4.836, "median_distance_angstrom": 1.916}}, "In": {"O": {"number": 5.865, "median_distance_angstrom": 2.168}}, "O": {"Ga": {"number": 0.941, "median_distance_angstrom": 1.916}, "In": {"number": 1.392, "median_distance_angstrom": 2.168}, "Sn": {"number": 1.024, "median_distance_angstrom": 2.063}}, "Sn": {"O": {"number": 5.818, "median_distance_angstrom": 2.063}}}, "notes_on_the_results": {"remarks": ["HSE06's highest filled and lowest empty levels at Γ, which may be a defect's, lie 2.67, 2.41, 2.49, 2.38 eV apart in the cells. It puts the six levels on each side of the gap 1.12 eV further apart, on average, than r²SCAN does.", "No Tauc gap is given, since the fitted line ends below the cells' lowest transitions.", "The cells' own indices are 2.100, 2.117, 2.118, 2.088, and those cells' mean density is 6.445 g/cm³."]}, "run_times": ["r²SCAN response to a field in our DFT code, 4 runs (98 to 103 atoms): 26 to 33 s each on one H100."]}